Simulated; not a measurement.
{"formula": "CaZn2N2", "space_group": "P-3m1", "property": "effective masses", "method": {"name": "r²SCAN without spin–orbit coupling or phonons, as the bare bands' conductivity masses, averaged over each edge's carriers at 300 K", "program": "The DFT code and BoltzTraP2 26.3.1", "known_error": "In our tests against HSE06 with spin–orbit coupling, r²SCAN's mean masses were 8% off for the electrons of 12 semiconductors and 13% off for the holes of nine, which were mostly too light."}, "notes": ["A carrier's mass is the harmonic mean over directions.", "The distance to the next band is the least at one k-point, among the states within 0.1 eV of the edge.", "The remaining notes are on the crystal's structure and ground state.", "The gap in r²SCAN is typically 20 to 30% too narrow, by our tests."], "values": {"electron_mass_mₑ": 0.17, "electron_masses_by_direction_mₑ": {"in the ab plane": 0.17, "along c": 0.17}, "electron_density_of_states_mass_mₑ": 0.16, "effective_density_of_conduction_states_at_300_K_per_cm3": 1.6e+18, "conduction_bottom_at": "Γ", "distance_to_the_next_conduction_band_eV": 2.47, "hole_mass_mₑ": 0.73, "hole_masses_by_direction_mₑ": {"in the ab plane": 0.58, "along c": 1.6}, "hole_density_of_states_mass_mₑ": 1.4, "effective_density_of_valence_states_at_300_K_per_cm3": 4e+19, "valence_top_at": "Γ", "distance_to_the_next_valence_band_eV": 0.0}, "structure": {"cell": {"a": 3.44, "c": 5.977}, "sites": [["Ca", "1a", 0, 0, 0], ["Zn", "2d", "1/3", "2/3", 0.3617], ["N", "2d", "1/3", "2/3", 0.7387]], "relaxed_in": "r²SCAN", "starting_structure": "a calculated one from the Materials Project"}, "ground_state": {"method": "r²SCAN", "program": "dft", "energy_above_hull_meV_per_atom": 0, "magnetic_order": "none"}, "notes_on_the_results": {"notes": ["Two bands meet at the valence top."]}, "run_times": {"this_property": ["r²SCAN single point with band energies, 5 runs (5 atoms, 196 k-points): from 6 s (bands at 121 k-points) to 8 s (bands at 320 k-points) on 4 vCPUs (AMD EPYC), summing to 34 s.", "BoltzTraP2, band interpolation and Boltzmann transport (5 atoms, 4 bands, 385 irreducible k-points): 10 s on 4 vCPUs (AMD EPYC).", "Together these used 2.9 vCPU-minutes."]}}